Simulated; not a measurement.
{"formula": "Pd2AgZn2", "space_group": "P4/mbm", "property": "Bader charges", "method": {"name": "r²SCAN, with Bader's analysis of the density", "program": "our DFT code", "known_error": "In our tests on over 100 crystals, our DFT code's and VASP's mean charges of an element differed by 0.01 e in the median, and by about 0.3 e at most, in perchlorates, where our DFT code's match a calculation with all the electrons."}, "notes": ["A Bader charge is not an oxidation state: in a salt it's usually smaller, and in an alloy it also counts how the atoms share the space.", "Our own script averages the atoms' charges, and gives any maximum of the density on a bond between two like atoms of a non-metal or metalloid to those atoms.", "Electrons between the atoms, as in an electride, count as an atom's unless the density has a maximum there."], "values": {"mean_charges_e": {"Pd": -0.45, "Ag": 0.07, "Zn": 0.42}, "mean_basin_volumes_Å3": {"Pd": 17.4, "Ag": 17.5, "Zn": 11.6}}, "structure": {"cell": {"a": 7.224, "c": 2.889}, "sites": [["Pd", "4g", 0.1602, 0.6602, 0], ["Ag", "2b", 0, 0, 0.5], ["Zn", "4h", 0.364, 0.864, 0.5]], "relaxed_in": "r²SCAN", "starting_structure": "a calculated one from the Alexandria database"}, "ground_state": {"method": "r²SCAN", "program": "our DFT code", "energy_above_hull_meV_per_atom": 91, "magnetic_order": "none"}, "run_times": {"this_property": ["Our DFT code, r²SCAN single point with Bader charges (10 atoms, 550 k-points): 37 s on 4 vCPUs (Intel Xeon)."]}}